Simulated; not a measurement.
{"formula": "Ag2BeGeSe4", "space_group": "I-4", "property": "point defect", "of": {"defect": "Ge on Be's site"}, "method": {"name": "DD-RSH-CAM supercell at one k-point, with the atoms held where r²SCAN left them after a search in PBEsol, and corrected for its size", "program": "VASP 6.6.1, with our DFT code for the band gap and the permittivities, and pydefect 0.10.1 for the correction", "known_error": "This sort of defect wasn't checked systematically, but donors' levels deeper than 0.1 eV were 0.4 eV from measured ones on average, and anion vacancies' 0.2 eV."}, "notes": ["Charges from +2 to 0 were calculated, in a supercell of 48 atoms whose images lie 10.7 Å apart. There, at one mean-value k-point, away from Γ, VASP relaxed ten defect structures with PBEsol, and then, with r²SCAN, the best at each charge that the defect held. A relaxation stops, often at its first step in the second functional, once it is predicted to gain under 4 meV more in the first or 8 meV in the second, and that gain is counted. One that runs out of steps may have up to 50 meV left. The size correction (after Kumagai and Oba) uses a static permittivity of 10.4 to 10.8 by axis.", "Only the nearest neighbours are listed, so longer bonds may be left out.", "The remaining notes are on the crystal's structure and ground state.", "r²SCAN puts Cu's and Ag's filled d levels too high, so such a compound's gap is typically 0.6 to 1.1 eV too narrow, and can close."], "caution": "Some of these results are doubtful; see the notes after them.", "values": {"host_band_gap_eV": 2.07, "stable_charges": [2, 0], "further_charges_may_be_stable": true, "transition_levels": [{"charges": "+2/0", "above_valence_band_eV": 1.12, "below_conduction_band_eV": 0.94}]}, "structure": {"cell": {"a": 5.937, "c": 10.444}, "sites": [["Ag", "2a", 0, 0, 0], ["Ag", "2c", 0, 0.5, 0.25], ["Be", "2b", 0, 0, 0.5], ["Ge", "2d", 0, 0.5, 0.75], ["Se", "8g", 0.2022, 0.2414, 0.6183]], "relaxed_in": "r²SCAN", "starting_structure": "a calculated one from the Alexandria database"}, "ground_state": {"method": "r²SCAN", "program": "our DFT code", "energy_above_hull_meV_per_atom": 8, "magnetic_order": "none"}, "notes_on_the_results": {"notes": ["VASP then ran DD-RSH-CAM on three of the defect's structures and on the perfect cell, with the atoms held. Those are the states that were stable in r²SCAN or might become so, and the hybrid hasn't tested any other charge. The valence-band top is the perfect cell's highest level, moved by r²SCAN's step from its k-point to the true top, and the gap of 2.1 eV is DD-RSH-CAM's by our DFT code. DD-RSH-CAM's share of exact exchange falls from 100% at short range to 12% at long range, which is the inverse of the crystal's electronic permittivity, and is half way between at 0.4 Å.", "As the Fermi level rises through the gap, the defect's charge goes from +2 to 0. (+2/0) lies 1.12 eV above the valence-band top and 0.94 eV below the conduction-band bottom. It takes more than one electron at once (negative U), and there the charge +1 lies 0.14 eV higher. No negative state was found to be stable in the gap.", "Counting from the valence-band top, the study from r²SCAN's energies, in HSE06's gap of 1.7 eV, has (+2/0) at 0.75 eV. That puts (+2/0) 0.95 eV below HSE06's conduction-band bottom.", "At a charge of +2, it has 4 Se at 2.39 Å, where Be had 4 Se at 2.24 Å. At a charge of 0, it has 3 Se at 2.55 Å and 2 Ag at 2.73 to 2.87 Å, where Be had 4 Se at 2.24 Å (of which 1 Se is now 3.92 Å away), and lies 1.8 Å off the site.", "No run was made at a negative charge, since the search stops where PBEsol shows no level of the defect's own for more electrons, so such a state isn't ruled out."]}, "run_times": {"this_property": ["Our DFT code, r²SCAN DFPT permittivity and Born charges with their ground state (8 atoms, 128 k-points, 432-point k-mesh for the density and further k-points of its own for the field's response): 50 s on 16 vCPUs (AMD EPYC).", "Our DFT code, RPA@r²SCAN dielectric matrix at one q-point with its ground state (8 atoms, 4 k-points, 768 empty bands, 150 eV screening cutoff): 17 s on 16 vCPUs (AMD EPYC).", "Our DFT code, DD-RSH-CAM single point (8 atoms, 75 k-points): 58 s on 16 vCPUs (AMD EPYC).", "Our DFT code, DD-RSH-CAM's screened stand-in single point with band energies (8 atoms, 75 k-points, bands at 3 k-points): 95 s on 16 vCPUs (AMD EPYC).", "Our DFT code, r²SCAN single point (8 atoms, 4×4×4 k-mesh): 5 s on 4 vCPUs (AMD EPYC 9R45).", "Our DFT code, HSE06 single point with band energies (8 atoms, 75 k-points, bands at 3 k-points): 54 s on 16 vCPUs (AMD EPYC).", "Our DFT code, r²SCAN single point with band energies (8 atoms, 5×5×5 k-mesh, bands at 4 k-points): 14 s on 4 vCPUs (AMD EPYC).", "Our DFT code, r²SCAN DFPT Γ-point phonons, permittivity and Born charges with their ground state (8 atoms, 128 k-points, 432-point k-mesh for the density and further k-points of its own for the field's response): 1.7 min on 16 vCPUs (Intel Xeon).", "pydefect, finite-size charge corrections, 9 runs: 2 to 3 s each on 4 vCPUs (AMD EPYC), summing to 24 s.", "Its runs, timed or not, include those on the perfect crystal, and the semilocal search for the defect's structures."]}}